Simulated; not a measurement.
{"formula": "BaCaGa4O8", "space_group": "P-31m", "property": "infrared spectrum", "method": {"name": "r²SCAN, from the harmonic vibrations at Γ and the Born charges", "program": "dft", "known_error": "In our tests of r²SCAN on 200 measured infrared and Raman lines of 41 crystals, half of the frequencies were within 1.6% and nine in ten within 7%, soft ones worst, but no intensity was compared with a measurement."}, "notes": ["By symmetry, the optical modes are 3A1g + 6Eg, seen in Raman spectra alone; 5A2u + 7Eu, seen in infrared spectra alone; and 2A1u + 3A2g, seen in neither.", "Only a few kinds of bond are examined in naming a mode's motion, so it may also stretch others.", "The lines are at their harmonic, transverse frequencies. Stability away from Γ wasn't calculated. Intensities are areas, averaged over directions and for a mole of the formula as it's written. A relative one has the largest as 100, and is null where symmetry forbids the line. Brackets give the direction of the field that is absorbed. Only the main shares of the kinetic energy are given.", "The remaining notes are on the crystal's structure and ground state.", "The gap in r²SCAN is typically 20 to 30% too narrow, by our tests."], "caution": "Some of these results are doubtful; see the notes after them.", "structure": {"cell": {"a": 5.346, "c": 7.74}, "sites": [["Ba", "1a", 0, 0, 0], ["Ca", "1b", 0, 0, 0.5], ["Ga", "4h", "1/3", "2/3", 0.2363], ["O", "2c", "1/3", "2/3", 0], ["O", "6k", 0.3378, 0, 0.3039]], "relaxed_in": "r²SCAN", "starting_structure": "a calculated one from the Open Quantum Materials Database"}, "values": {"infrared_active_lines": 12, "strongest_line_cm-1": 537, "its_intensity_km_per_mol": 2373, "total_intensity_km_per_mol": 7805, "highest_polar_longitudinal_frequency_cm-1": 884, "lines": [{"frequency_cm-1": 31, "symmetry": "Eu (⊥ c)", "relative_intensity": 23, "raman_active": false, "kinetic_energy": "O 64%, Ba 34%"}, {"frequency_cm-1": 100, "symmetry": "Eg", "relative_intensity": null, "raman_active": true, "kinetic_energy": "Ga 64%, O 36%"}, {"frequency_cm-1": 110, "symmetry": "Eu (⊥ c)", "relative_intensity": 0, "raman_active": false, "kinetic_energy": "O 45%, Ba 41%"}, {"frequency_cm-1": 113, "symmetry": "A2u (∥ c)", "relative_intensity": 4, "raman_active": false, "kinetic_energy": "Ba 73%, Ga 18%"}, {"frequency_cm-1": 129, "symmetry": "A2g", "relative_intensity": null, "raman_active": false, "kinetic_energy": "Ga 91%"}, {"frequency_cm-1": 187, "symmetry": "Eg", "relative_intensity": null, "raman_active": true, "kinetic_energy": "O 72%, Ga 28%"}, {"frequency_cm-1": 196, "symmetry": "Eu (⊥ c)", "relative_intensity": 23, "raman_active": false, "kinetic_energy": "Ca 66%, O 27%"}, {"frequency_cm-1": 242, "symmetry": "Eu (⊥ c)", "relative_intensity": 20, "raman_active": false, "kinetic_energy": "O 59%, Ga 32%"}, {"frequency_cm-1": 251, "symmetry": "A1g", "relative_intensity": null, "raman_active": true, "kinetic_energy": "Ga 60%, O 40%"}, {"frequency_cm-1": 253, "symmetry": "A2u (∥ c)", "relative_intensity": 34, "raman_active": false, "kinetic_energy": "O 76%"}, {"frequency_cm-1": 268, "symmetry": "Eg", "relative_intensity": null, "raman_active": true, "kinetic_energy": "O 58%, Ga 42%"}, {"frequency_cm-1": 273, "symmetry": "A1u", "relative_intensity": null, "raman_active": false, "kinetic_energy": "Ga 98%"}, {"frequency_cm-1": 277, "symmetry": "A2u (∥ c)", "relative_intensity": 0, "raman_active": false, "kinetic_energy": "Ca 78%"}, {"frequency_cm-1": 286, "symmetry": "Eu (⊥ c)", "relative_intensity": 0, "raman_active": false, "kinetic_energy": "Ga 70%, Ca 15%"}, {"frequency_cm-1": 309, "symmetry": "Eg", "relative_intensity": null, "raman_active": true, "kinetic_energy": "O 65%, Ga 35%"}, {"frequency_cm-1": 363, "symmetry": "A1g", "relative_intensity": null, "raman_active": true, "kinetic_energy": "O 71%, Ga 29%"}, {"frequency_cm-1": 505, "symmetry": "A2u (∥ c)", "relative_intensity": 41, "raman_active": false, "kinetic_energy": "O 91%", "motion": "stretches Ga–O"}, {"frequency_cm-1": 537, "symmetry": "Eu (⊥ c)", "relative_intensity": 100, "raman_active": false, "kinetic_energy": "O 79%, Ga 20%", "motion": "stretches Ga–O"}, {"frequency_cm-1": 542, "symmetry": "Eg", "relative_intensity": null, "raman_active": true, "kinetic_energy": "O 80%, Ga 20%", "motion": "stretches Ga–O"}, {"frequency_cm-1": 588, "symmetry": "A1g", "relative_intensity": null, "raman_active": true, "kinetic_energy": "O 90%", "motion": "stretches Ga–O"}, {"frequency_cm-1": 650, "symmetry": "Eu (⊥ c)", "relative_intensity": 58, "raman_active": false, "kinetic_energy": "O 89%", "motion": "stretches Ga–O"}, {"frequency_cm-1": 651, "symmetry": "Eg", "relative_intensity": null, "raman_active": true, "kinetic_energy": "O 89%", "motion": "stretches Ga–O"}, {"frequency_cm-1": 662, "symmetry": "A2g", "relative_intensity": null, "raman_active": false, "kinetic_energy": "O 95%", "motion": "stretches Ga–O"}, {"frequency_cm-1": 701, "symmetry": "A1u", "relative_intensity": null, "raman_active": false, "kinetic_energy": "O 98%", "motion": "stretches Ga–O"}, {"frequency_cm-1": 806, "symmetry": "A2g", "relative_intensity": null, "raman_active": false, "kinetic_energy": "O 96%", "motion": "stretches Ga–O"}, {"frequency_cm-1": 846, "symmetry": "A2u (∥ c)", "relative_intensity": 26, "raman_active": false, "kinetic_energy": "O 94%", "motion": "stretches Ga–O"}]}, "ground_state": {"method": "r²SCAN", "program": "dft", "energy_above_hull_meV_per_atom": 0, "magnetic_order": "none"}, "notes_on_the_results": {"notes": ["The Born charges, as means over directions and each element's atoms, are 2.58 for Ba, 2.61 for Ca, 2.66 for Ga and −1.98 for O. A line's dipole needn't follow from the mean Born charges, since their principal values run from −2.52 to −1.51 for O.", "The polar mode at 31 cm⁻¹ is so soft that a small error in the forces would move it far."]}, "run_times": {"this_property": ["r²SCAN DFPT Γ-point phonons, permittivity and Born charges with their ground state (14 atoms, 48 k-points, further k-points of its own for the field's response): 35 s on 16 vCPUs (Intel Xeon)."]}}